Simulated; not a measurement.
{"formula": "CdInGaTe2Se2", "space_group": "C2", "property": "band gap", "method": {"name": "HSE06, without phonons or spin–orbit coupling, but for the values that name the coupling", "program": "dft", "known_error": "In our tests on 150 semiconductors to which it gave 1 to 4 eV, HSE06 missed the measured gap by 0.3 eV on average, and was up to about 1 eV too narrow in ionic ones."}, "notes": ["The change that spin–orbit coupling makes to the gap is from HSE06 made self-consistent with it.", "In our tests on 16 gaps under 4 eV, HSE06 with the coupling was 0.2 eV narrower than measured on average, and it can be 1 eV narrower in an ionic crystal."], "values": {"band_gap_eV": 1.8, "gap_type": "direct", "valence_top_at": "Γ", "conduction_bottom_at": "Γ", "least_direct_gap_eV": 1.8, "band_gap_with_spin_orbit_eV": 1.62, "least_direct_gap_with_spin_orbit_eV": 1.62}, "structure": {"cell": {"a": 8.503, "b": 11.364, "c": 6.105, "beta": 133.32}, "sites": [["Cd", "2a", 0, 0, 0], ["In", "2a", 0, 0.5025, 0], ["Ga", "2b", 0, 0.2641, 0.5], ["Te", "4c", 0.2312, 0.6512, 0.4984], ["Se", "4c", 0.2373, 0.3637, 0.9841]], "relaxed_in": "r²SCAN+rVV10", "starting_structure": "a calculated one from the Open Quantum Materials Database"}, "ground_state": {"method": "r²SCAN+rVV10", "program": "dft", "energy_above_hull_meV_per_atom": 25, "band_gap_eV": 1.42, "band_gap_with_spin_orbit_eV": 1.26, "magnetic_order": "none"}, "run_times": {"this_property": ["HSE06 single point with band energies (7 atoms, 75 k-points, bands at 3 k-points): 28 s on 16 vCPUs (Intel Xeon).", "HSE06 single point (7 atoms, 16 k-points): 8 s on 16 vCPUs (AMD EPYC).", "HSE06+SOC single point (7 atoms, 16 k-points): 1.8 min on 16 vCPUs (Intel Xeon).", "Together these used 38 vCPU-minutes."]}}